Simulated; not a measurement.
{"formula": "Mg2Pb", "space_group": "Pnma", "property": "electric field gradients and quadrupole couplings", "method": {"name": "r²SCAN", "program": "dft", "known_error": "In our tests on 74 crystals, 83 quadrupole couplings of various elements lay typically 10% from the measured ones, and within 25% four times in five, though small ones can be far off."}, "notes": ["The gradients are for atoms at rest. Vzz is the tensor's principal value of largest size. A coupling is the size of eQVzz/h, for the isotope's tabulated quadrupole moment Q (Stone, IAEA, INDC(NDS)-0833, 2021). A site's number counts its element's sites in the structure's order.", "Spin–orbit coupling is left out, which can move the gradients at and beside Pb. In our tests it moved some heavy elements' by next to nothing, and Bi's in Bi₂Se₃ by over half.", "We haven't compared a gradient at Pb with measurement, so the known error doesn't cover it.", "The remaining notes are on the crystal's structure and ground state.", "A real form can lie above another if it is made at high pressure or temperature. DFT can also misrank two forms, as r²SCAN puts rutile above anatase, and hcp Co above bcc."], "caution": "Some of these results are doubtful; see the notes after them.", "structure": {"cell": {"a": 7.619, "b": 4.51, "c": 8.636}, "sites": [["Mg", "4c", 0.0419, 0.25, 0.1691], ["Mg", "4c", 0.1326, 0.25, 0.5541], ["Pb", "4c", 0.2459, 0.25, 0.868]], "relaxed_in": "r²SCAN", "starting_structure": "a calculated one from the Materials Project"}, "values": {"sites": {"Mg1": {"Vzz_1e21_V_per_m2": -0.22, "asymmetry": 0.52, "Vzz_axis": "towards a neighbouring Pb", "isotope": "25Mg", "quadrupole_coupling_size_MHz": 1.04, "highest_NQR_line_MHz": 0.297}, "Mg2": {"Vzz_1e21_V_per_m2": -0.39, "asymmetry": 0.79, "Vzz_axis": "towards a neighbouring Pb", "isotope": "25Mg", "quadrupole_coupling_size_MHz": 1.87, "highest_NQR_line_MHz": 0.512}, "Pb": {"Vzz_1e21_V_per_m2": -10.4, "asymmetry": 0.82}}}, "ground_state": {"method": "r²SCAN", "program": "dft", "energy_above_hull_meV_per_atom": 65, "magnetic_order": "none"}, "notes_on_the_results": {"notes": ["At Pb, a coarser mesh of k-points may change the gradient by up to a quarter, or by 0.04 × 10²¹ V/m² where it is small.", "Where the asymmetry is near 1, Vzz's sign and axis say little.", "The remaining notes are on the crystal's structure and ground state.", "The crystal lies 65 meV per atom above another structure of this formula, a measured one (COD 8101623) in space group Fm-3m."]}, "run_times": {"this_property": ["r²SCAN single point with electric field gradients, 2 runs (12 atoms): 7 s (320 k-points) and 15 s (600 k-points) on 16 vCPUs (AMD EPYC)."]}}